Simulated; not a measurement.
{"formula": "PaBr11", "space_group": "P-1", "property": "band gap", "method": {"name": "HSE06, without phonons or spin–orbit coupling, but for the values that name the coupling", "program": "dft", "known_error": "In our three tests on gaps that end in an empty f level, HSE06 without spin–orbit coupling lay 0 to 1.1 eV above the measured optical gap."}, "notes": ["The change that spin–orbit coupling makes to the gap is from HSE06 made self-consistent with it.", "Coordinates of k are in the reciprocal axes of the conventional cell.", "The remaining notes are on the crystal's structure and ground state.", "Few compounds of Pa have been made, so a missing competing phase is likelier than usual."], "caution": "The crystal's structure or ground state is in some doubt; see the notes after the results.", "values": {"band_gap_eV": 2.81, "gap_type": "indirect", "valence_top_at": "zone-boundary point k = (0, 0.5, −0.5)", "conduction_bottom_at": "zone-boundary point k = (0.5, 0, 0)", "least_direct_gap_eV": 2.9, "least_direct_gap_at": "zone-boundary point k = (0, 0.5, −0.5)", "band_gap_with_spin_orbit_eV": 2.78, "least_direct_gap_with_spin_orbit_eV": 2.85}, "structure": {"cell": {"a": 7.16, "b": 7.524, "c": 8.421, "alpha": 93.13, "beta": 92.68, "gamma": 70.13}, "sites": [["Pa", "1a", 0, 0, 0], ["Br", "1g", 0, 0.5, 0.5], ["Br", "2i", 0.1367, 0.9335, 0.2994], ["Br", "2i", 0.2471, 0.1909, 0.9585], ["Br", "2i", 0.2817, 0.6586, 0.9], ["Br", "2i", 0.3375, 0.2595, 0.5729], ["Br", "2i", 0.4778, 0.7133, 0.6555]], "relaxed_in": "r²SCAN+rVV10", "starting_structure": "a guess, made by putting other elements into another crystal's structure, and relaxing or resizing it with learned potentials"}, "ground_state": {"method": "r²SCAN+rVV10", "program": "dft", "energy_above_hull_meV_per_atom": 15, "band_gap_eV": 1.96, "band_gap_with_spin_orbit_eV": 1.86, "magnetic_order": "none"}, "notes_on_the_results": {"notes": ["The remaining notes are on the crystal's structure and ground state.", "The crystal's relaxation moved far from the starting structure."]}, "run_times": {"this_property": ["HSE06 single point with band energies (12 atoms, 24 k-points, bands at 9 k-points): 2.0 min on 32 vCPUs (Intel Xeon).", "HSE06 single point with band energies (12 atoms, 8 k-points, bands at 2 k-points): 61 s on 16 vCPUs (Intel Xeon).", "HSE06+SOC single point with band energies (12 atoms, 8 k-points, bands at 2 k-points): 5.7 min on 16 vCPUs (AMD EPYC).", "Together these used 2.8 vCPU-hours."]}}